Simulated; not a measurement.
{"formula": "Ag2VSe4", "space_group": "P-42m", "property": "one free layer's structure and bands, and the energy to peel it off the crystal", "method": {"name": "r²SCAN+rVV10", "program": "dft", "known_error": "Layers with moments or a Hubbard U are all but untested against measurement, and in our tests of r²SCAN+rVV10 on others its exfoliation energies lay within the wide scatter of measurements for three crystals and 35% under the one measurement for a fourth, and of gapless layers only graphene has been compared, whose work function it put 0.3 eV too low."}, "notes": ["The layer's values leave out spin–orbit coupling.", "r²SCAN can give a metal moments that the real one lacks, so the layer's may be false, and so may the bands that it has with them.", "The shortest contact between the crystal's layers is Se–Se.", "The layer was relaxed with about 14 Å of vacuum between its images, keeping its symmetry, and wasn't tested for distortions or unstable vibrations. Its cell is converged to about 0.3% by its stress, with any steps made between relaxations in fixed cells.", "The space group and the ground state are the bulk crystal's, as are the sizes of the errors in the later notes, though their warnings about the method hold for the layer too."], "caution": "Some of these results are doubtful; see the notes after them.", "structure": {"free_layer": {"layer_group_in_its_standard_setting": "p-42m", "cell": {"a": 5.896, "b": 5.896, "gamma": 90.0}, "columns": ["element", "x", "y", "height_Å"], "atoms": [["Ag", 0.0, 0.5, 0.0], ["Ag", 0.5, 0.0, 0.0], ["V", 0.0, 0.0, 0.0], ["Se", 0.2116, 0.7884, -1.485], ["Se", 0.7883, 0.2116, -1.485], ["Se", 0.2116, 0.2116, 1.485], ["Se", 0.7883, 0.7884, 1.485]], "relaxed_in": "r²SCAN+rVV10"}, "bulk_crystal": {"cell": {"a": 5.896, "c": 5.432}, "sites": [["Ag", "2e", 0.5, 0, 0], ["V", "1a", 0, 0, 0], ["Se", "4n", 0.2124, 0.2124, 0.2728]], "relaxed_in": "r²SCAN+rVV10", "starting_structure": "a calculated one from the Alexandria database"}}, "values": {"exfoliation_energy_meV_per_Å2": 19.3, "exfoliation_energy_meV_per_atom": 96, "exfoliation_energy_from_a_better_stacking_meV_per_Å2": 22.0, "layer_band_gap_eV": 0.0, "layer_states_at_fermi_level_per_eV_per_atom": 0.7, "layer_work_function_eV": 5.83, "layer_magnetic_order": "ferromagnetic", "layer_net_moment_μB_per_formula_unit": 0.51, "layer_thickness_between_outermost_nuclei_Å": 2.97, "layer_strain_when_freed_percent": 0.0, "layer_spacing_in_the_crystal_Å": 5.43, "shortest_contact_between_layers_Å": 3.52}, "ground_state": {"method": "r²SCAN+rVV10", "program": "dft", "energy_above_hull_meV_per_atom": 119, "magnetic_order": "none"}, "notes_on_the_results": {"notes": ["By an estimate from runs of rigid layers, the crystal would gain 2.7 meV/Å² by sliding its layers to another stacking.", "Unlike the crystal, the free layer has moments, from a start with parallel spins, which alone was tried."]}, "run_times": {"this_property": ["r²SCAN+rVV10 single point, 5 runs (7 atoms, 1,200 k-points): 15 to 36 s each on 16 vCPUs (AMD EPYC), summing to 2.1 min.", "r²SCAN+rVV10 single point, 4 runs (7 atoms, 100 k-points, cell with vacuum): from 22 s to 56 s (spin-polarised) on 4 vCPUs, summing to 2.8 min.", "r²SCAN+rVV10 relaxation in a fixed cell, 2 runs (7 atoms, 100 k-points, spin-polarised, cell with vacuum): 17 s (3 steps) and 17 s (4 steps) on 16 vCPUs (AMD EPYC).", "r²SCAN+rVV10 single point with band energies (7 atoms, 100 k-points, bands at 63 k-points, spin-polarised, cell with vacuum): 39 s on 16 vCPUs (AMD EPYC).", "Together these used 65 vCPU-minutes."]}}